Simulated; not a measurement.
{"formula": "RbCuAuCl6", "space_group": "P1", "property": "orbital make-up of the electronic states", "method": {"name": "r²SCAN+U+rVV10 (U = 3 eV on Cu), with Löwdin's projections of the states", "program": "our DFT code", "known_error": "In our tests on eleven compounds of Cr to Ni, VASP's U, which acts on other orbitals than our DFT code's, gave the d states 1 to 9 points more of the valence edge, in one made the lowest empty state another band's, and moved the d states' centre up by up to 0.4 eV and the anion's p down by up to 0.6 in the five where those were compared, while another choice of orbitals often changes a share by 10 to 60% of itself."}, "notes": ["Our DFT code projects the states on free atoms' orbitals, made orthogonal by Löwdin's method, and our own script averages over energy, so counts and shares are approximate.", "A shell's centre is the mean energy of the middle 80% of its filled states, over all its element's atoms, and its marks are the means around their 10% and 90% points. Its count includes its share of the bonds, so a formally empty shell has one too.", "Energies are from the valence-band top, and states are counted down to −12 eV, or −17 for Rb 4p and Cl 3p. A shell may have gaps between its marks, so its centre is a mean and needn't be a level. Weight in a distant band can pull a mark far out, and the centre too.", "The U lowers the filled states of the shell that it acts on and raises the empty ones, so these figures depend on its size.", "The shares of the highest filled and the lowest empty state are means over any states that are degenerate with them. Those within 0.3 eV can differ, since a flatter band nearby can outweigh that state.", "The rest of the states lies in shells that aren't named, such as most elements' outer s, or in no orbital, as between the atoms. Most metals' empty p shells aren't projected on, so their neighbours' counts and shares take in part of that weight.", "These states are calculated without spin–orbit coupling, which would split Au 5d and Rb 4p.", "The remaining notes are on the crystal's structure and ground state.", "In our tests on five chlorides and bromides, the gap in r²SCAN with a U was up to 1.5 eV too narrow.", "r²SCAN+U+rVV10 can choose the wrong magnetic order, or give one to a crystal that really has none.", "Where Cu is beyond divalent, the gap and the moments can be false: r²SCAN with a U gave both to LaCuO₃, whose films are paramagnetic metals (Wang et al., arXiv:2504.07369, 2025)."], "caution": "The crystal's structure or ground state is in some doubt; see the notes after the results.", "values": {"filled_shells": {"Rb 4p": {"electrons_per_atom": 6.0, "centre_eV": -8.69, "lower_mark_eV": -8.7, "upper_mark_eV": -8.6}, "Cu 3d": {"electrons_per_atom": 9.3, "centre_eV": -3.31, "lower_mark_eV": -4.7, "upper_mark_eV": -1.5}, "Au 5d": {"electrons_per_atom": 9.0, "centre_eV": -3.77, "lower_mark_eV": -5.7, "upper_mark_eV": -1.1}, "Cl 3p": {"electrons_per_atom": 5.5, "centre_eV": -1.78, "lower_mark_eV": -4.6, "upper_mark_eV": -0.3}}, "shares_within_0.3_eV_of_the_valence_band_top_percent": {"Cl 3p": 90, "Cu 3d": 6, "Au 5d": 3, "the rest": 1}, "shares_within_0.3_eV_of_the_conduction_band_bottom_percent": {"Cu 3d": 48, "Cl 3p": 46, "Au 5d": 3, "the rest": 3}, "shares_of_the_highest_filled_state_percent": {"Cl 3p": 87, "Cu 3d": 10, "Au 5d": 2, "the rest": 1}, "shares_of_the_lowest_empty_state_percent": {"Cl 3p": 47, "Cu 3d": 46, "Au 5d": 4, "the rest": 3}, "other_spins_edge_below_the_valence_band_top_eV": 0.11, "other_spins_edge_above_the_conduction_band_bottom_eV": 0.31, "top_and_bottom_have_opposite_spins": true}, "structure": {"cell": {"a": 5.553, "b": 5.894, "c": 8.025, "alpha": 92.14, "beta": 93.05, "gamma": 110.3}, "sites": [["Rb", "1a", 0, 0, 0], ["Cu", "1a", 0.763, 0.4618, 0.2684], ["Au", "1a", 0.4201, 0.5333, 0.5839], ["Cl", "1a", 0.0285, 0.3169, 0.6725], ["Cl", "1a", 0.1702, 0.6107, 0.2113], ["Cl", "1a", 0.4215, 0.2108, 0.405], ["Cl", "1a", 0.4451, 0.8526, 0.762], ["Cl", "1a", 0.6113, 0.3291, 0.0107], ["Cl", "1a", 0.8115, 0.7519, 0.4808]], "relaxed_in": "r²SCAN+U+rVV10 (U = 3 eV on Cu)", "starting_structure": "a calculated one from the Alexandria database"}, "ground_state": {"method": "r²SCAN+U+rVV10", "program": "our DFT code", "energy_above_hull_meV_per_atom": 84, "magnetic_order": "ferromagnetic", "kind_of_order_is_decided_in_this_method": false}, "notes_on_the_results": {"notes": ["The highest energy at which Rb 4p holds most of the states is −8.61 eV, and the next band begins 2.65 eV above that.", "The remaining notes are on the crystal's structure and ground state.", "The crystal's relaxation moved far from the starting structure.", "The magnetic order is undecided, since the lowest states are too close to rank with confidence.", "The electrons with a U may settle in several states, and this is the lowest that a search found in this cell."]}, "run_times": {"this_property": ["Our DFT code, r²SCAN+U+rVV10 single point with density of states (9 atoms, 100 k-points, 770-point k-mesh for the density of states, spin-polarised): 3.8 min on 16 vCPUs (Intel Xeon)."]}}